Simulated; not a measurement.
{"formula": "K3CeDy3Se8", "space_group": "R-3m", "property": "band gap", "method": {"name": "HSE06, without phonons or spin–orbit coupling", "program": "our DFT code", "known_error": "In our three tests on gaps that end in an empty f level, HSE06 without spin–orbit coupling lay 0 to 1.1 eV above the measured optical gap."}, "notes": ["Real 4f levels can lie within the gap, and absorb light below it.", "Coordinates of k are in the reciprocal axes of the conventional cell.", "The remaining notes are on the crystal's structure and ground state.", "Dy is calculated as trivalent, with its 4f electrons held in the core, so their moment and levels are left out. Its PAW file is pslibrary's, regenerated with an added f projector that was set by agreement with VASP.", "r²SCAN leaves the 4f electron of trivalent Ce at the Fermi level, which can make an insulator a metal. A partly filled 4f shell has several states in r²SCAN, and a calculation can end in one that is up to 0.1 eV per atom above the lowest."], "caution": "The crystal's structure or ground state is in some doubt; see the notes after the results.", "values": {"band_gap_eV": 1.97, "gap_type": "indirect", "valence_top_at": "Γ", "conduction_bottom_at": "zone-boundary point k = (0, 0, 1.5)", "least_direct_gap_eV": 2.04, "least_direct_gap_at": "zone-boundary point k = (0, 0, 1.5)"}, "structure": {"cell": {"a": 8.303, "c": 22.868}, "sites": [["K", "9d", 0.5, 0, 0.5], ["Ce", "3a", 0, 0, 0], ["Dy", "9e", 0.5, 0, 0], ["Se", "6c", 0, 0, 0.2645], ["Se", "18h", 0.1669, 0.8331, 0.0682]], "relaxed_in": "r²SCAN+rVV10", "starting_structure": "a calculated one from the Alexandria database"}, "ground_state": {"method": "r²SCAN+rVV10", "program": "our DFT code", "energy_above_hull_meV_per_atom": 33, "band_gap_eV": 1.09, "magnetic_order_without_the_4f_moments_of_Dy": "none"}, "notes_on_the_results": {"notes": ["The remaining notes are on the crystal's structure and ground state.", "Its Ce comes out tetravalent, with no moment, which is doubtful in a compound without N, O, F or Cl: in our tests Ce was trivalent in all 30 such compounds that had a gap and a measured structure, though most of their formulas ask for that. So the real crystal, if it exists, may have moments on Ce, and then a narrower gap or none, whatever the method's usual error."]}, "run_times": {"this_property": ["Our DFT code, HSE06 single point with band energies (15 atoms, 50 k-points, bands at 2 k-points): 5.4 min on 16 vCPUs (Intel Xeon)."]}}